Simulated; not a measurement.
{"formula": "Mn4FeRh5", "space_group": "P4/mmm", "property": "orbital make-up of the electronic states", "method": {"name": "r²SCAN, with Löwdin's projections of the states", "program": "our DFT code", "known_error": "In our tests on 61 crystals, our DFT code and VASP agreed within 0.05 eV on a centre and 1 point on a share nine times in ten, but another choice of orbitals often changes a share by 10 to 60% of itself, and typically moves a centre by 0.1 eV, or by 0.3 for an early metal's d and 0.7 for a metal's p."}, "notes": ["Our DFT code projects the states on free atoms' orbitals, made orthogonal by Löwdin's method, and our own script averages over energy, so counts and shares are approximate.", "A shell's centre is the mean energy of the middle 80% of its filled states, over all its element's atoms, and its marks are the means around their 10% and 90% points. Its count includes its share of the bonds, so a formally empty shell has one too.", "Energies are from the Fermi level, and states are counted down to −12 eV. A shell may have gaps between its marks, so its centre is a mean and needn't be a level. Weight in a distant band can pull a mark far out, and the centre too.", "Densities of states are of both spins, and are converged to about 5%, except beside narrow peaks and in dips. Those at the Fermi level are averaged over about 0.1 eV, so beside a steep edge they take in its tail.", "The rest of the states lies in shells that aren't named, such as most elements' outer s, or in no orbital, as between the atoms. Most metals' empty p shells aren't projected on, so their neighbours' counts and shares take in part of that weight.", "The remaining notes are on the crystal's structure and ground state.", "r²SCAN puts the magnetic metals Cr, Fe and Co too low in energy beside many of their compounds, so one that has been made can seem unstable, most of all where that element is among its competing phases.", "r²SCAN can give a metal moments that are too large, or that the real one lacks, and can choose the wrong order.", "r²SCAN's large moments on Mn made several metals' volumes over 5% too large in our tests."], "caution": "The crystal's structure or ground state is in some doubt; see the notes after the results.", "structure": {"cell": {"a": 3.021, "c": 15.129}, "sites": [["Mn", "2g", 0, 0, 0.2005], ["Mn", "2g", 0, 0, 0.4], ["Fe", "1a", 0, 0, 0], ["Rh", "1d", 0.5, 0.5, 0.5], ["Rh", "2h", 0.5, 0.5, 0.0961], ["Rh", "2h", 0.5, 0.5, 0.3005]], "relaxed_in": "r²SCAN", "starting_structure": "a guess, made by putting other elements into another crystal's structure, and relaxing or resizing it with learned potentials"}, "values": {"filled_shells": {"Mn 3d": {"electrons_per_atom": 5.5, "centre_eV": -2.57, "lower_mark_eV": -4.5, "upper_mark_eV": -0.8}, "Fe 3d": {"electrons_per_atom": 6.4, "centre_eV": -3.82, "lower_mark_eV": -5.5, "upper_mark_eV": -1.5}, "Rh 4d": {"electrons_per_atom": 8.4, "centre_eV": -2.59, "lower_mark_eV": -4.7, "upper_mark_eV": -0.8}}, "states_at_the_fermi_level_per_eV_per_atom": 0.63, "mean_states_per_eV_per_atom_in_ranges_from_the_fermi_level": {"−1.5 to 0 eV": 1.23, "−0.3 to 0 eV": 0.75, "0 to 0.3 eV": 0.53, "0 to 1.5 eV": 0.5}, "shares_at_the_fermi_level_percent": {"Rh 4d": 51, "Mn 3d": 33, "Fe 3d": 2, "the rest": 15}, "states_at_the_fermi_level_per_eV_per_atom_of_its_element": {"Mn 3d": 0.51, "Fe 3d": 0.1, "Rh 4d": 0.64}}, "ground_state": {"method": "r²SCAN", "program": "our DFT code", "energy_above_hull_meV_per_atom": 6, "magnetic_order": "ferromagnetic"}, "notes_on_the_results": {"notes": ["Within 1.5 eV of the Fermi level the density of states, per eV and atom and averaged over about 0.1 eV, is highest (2.45) at the lower end of that range. Within 1.5 eV of the Fermi level it is lowest (0.21) at +0.45 eV.", "The remaining notes are on the crystal's structure and ground state.", "The ground state leaves out spin–orbit coupling, which is strong on Rh, and can change or remove the moments, and with them the order and any gap."]}, "run_times": {"this_property": ["Our DFT code, r²SCAN single point with density of states (10 atoms, 432 k-points, 2,420-point k-mesh for the density of states, spin-polarised): 26 s on 16 vCPUs (AMD EPYC)."]}}